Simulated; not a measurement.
{"formula": "FeSi4As4", "space_group": "P1", "property": "dielectric response", "method": {"name": "r²SCAN perturbation theory, at 0 K", "program": "dft", "known_error": "In our tests against measurements, in r²SCAN, electronic permittivities over 5, in transition metals' compounds, were typically 16% too high (12 crystals), and static ones under 20 in those compounds were 13% off (10, mostly measured at room temperature)."}, "notes": ["In our tests on crystals that have gaps under 1.5 eV and no Pb or Bi, the electronic permittivity was up to 40% off.", "The indices and the reflectance, at normal incidence, hold well below the gap and above the vibrations, and the polarisability is by Clausius and Mossotti's relation. A single permittivity is a mean over directions, and the single index and the reflectance follow from the mean electronic permittivity. The principal indices are listed lowest first, and the birefringence is their spread.", "Tensors have x along a and y in the plane of a and b, and a Born tensor is that of the atom at its site's listed position, with a row for each direction of the field. An element's sites are numbered in the structure's order.", "The listed frequencies are harmonic, at Γ and transverse, with each degenerate set given once. Stability away from Γ wasn't calculated.", "The static permittivity is for a cell that keeps its shape, so it leaves out any part from a piezoelectric strain.", "The remaining notes are on the crystal's structure and ground state.", "r²SCAN puts the magnetic metals Cr, Fe and Co too low in energy beside many of their compounds, so one that has been made can seem unstable, most of all where that element is among its competing phases.", "The gap in r²SCAN is typically 20 to 30% too narrow, by our tests."], "caution": "Some of these results are doubtful; see the notes after them.", "structure": {"cell": {"a": 5.073, "b": 5.781, "c": 6.3, "alpha": 85.16, "beta": 68.42, "gamma": 70.17}, "sites": [["Fe", "1a", 0, 0, 0], ["Si", "1a", 0.2402, 0.3536, 0.4351], ["Si", "1a", 0.3345, 0.6206, 0.8926], ["Si", "1a", 0.6936, 0.7943, 0.2132], ["Si", "1a", 0.8551, 0.98, 0.7082], ["As", "1a", 0.1617, 0.0223, 0.3142], ["As", "1a", 0.3335, 0.2321, 0.7744], ["As", "1a", 0.6372, 0.4163, 0.1194], ["As", "1a", 0.7621, 0.6573, 0.5694]], "relaxed_in": "r²SCAN", "starting_structure": "a calculated one from the Alexandria database"}, "values": {"static_permittivity": 19.2, "electronic_permittivity": 16.1, "ionic_permittivity": 3.08, "refractive_index": 4.01, "principal_refractive_indices": [3.912, 3.986, 4.143], "birefringence": 0.231, "reflectance_below_the_gap": 0.361, "electronic_polarisability_Å3_per_formula_unit": 32.2, "static_permittivity_tensor": [[19.8, -0.5, -1.6], [-0.5, 18.2, 0.3], [-1.6, 0.3, 19.6]], "electronic_permittivity_tensor": [[16.3, 0, -0.9], [0, 15.9, 0.2], [-0.9, 0.2, 16.1]], "born_charges_e": [{"site": "Fe", "mean": -5.36, "tensor": [[-5.84, 0.86, 0.65], [0.55, -4.51, -0.09], [0.48, 0.02, -5.74]]}, {"site": "Si1", "mean": 1.28, "tensor": [[1.16, -0.35, 0.14], [-0.04, 1.43, 0.04], [-0.32, 0.32, 1.24]]}, {"site": "Si2", "mean": 2.37, "tensor": [[2.41, -0.23, -0.7], [0.14, 2.19, 0.2], [-0.23, 0.12, 2.5]]}, {"site": "Si3", "mean": 2.28, "tensor": [[2.35, 0.35, 0.29], [-0.02, 2.24, -0.28], [-0.14, -0.37, 2.25]]}, {"site": "Si4", "mean": 2.22, "tensor": [[2.46, 0.04, -0.22], [-0.23, 1.85, 0.15], [0.2, 0.22, 2.36]]}, {"site": "As1", "mean": -0.49, "tensor": [[-0.46, -0.18, 0.3], [-0.15, -0.52, -0.03], [0.34, -0.33, -0.48]]}, {"site": "As2", "mean": -0.43, "tensor": [[-0.5, -0.05, -0.29], [-0.02, -0.54, -0.24], [-0.18, -0.1, -0.24]]}, {"site": "As3", "mean": -0.29, "tensor": [[-0.04, -0.41, -0.39], [-0.34, -0.73, 0.23], [-0.21, 0.12, -0.11]]}, {"site": "As4", "mean": -1.58, "tensor": [[-1.54, -0.02, 0.21], [0.12, -1.42, 0.01], [0.05, 0, -1.79]]}], "infrared_active_frequencies_cm-1": [147, 152, 157, 163, 172, 174, 177, 193, 219, 256, 267, 269, 320, 328, 332, 338, 341, 354, 373, 390, 406, 408, 419, 427], "permittivity_that_each_adds": [0.02, 0.01, 0.01, 0.02, 0.04, 0.01, 0.02, 0.01, 0.01, 0.19, 0.28, 0.24, 0.08, 0.12, 0.03, 0.27, 0.19, 0.19, 0.36, 0.11, 0.38, 0.04, 0.18, 0.27], "other_optical_frequencies_cm-1": [], "highest_polar_longitudinal_frequency_cm-1": 441}, "ground_state": {"method": "r²SCAN", "program": "dft", "energy_above_hull_meV_per_atom": 82, "magnetic_order": "none"}, "notes_on_the_results": {"notes": ["The k-mesh may be coarse for the vibrations. It wasn't refined further, since a small error in their forces would change the static permittivity by under 4%.", "The least direct gap is only 1.38 eV in r²SCAN, whose gaps are usually too narrow, so the electronic permittivity and the figures that grow with it may be too large. In our tests r²SCAN's ε∞ was 7% above measurement in GaAs, but 29% in Cu₂O, whose band edge has d states.", "Of the 3.08 that the ions add to the mean permittivity, 0.38 comes from the vibration at 406 cm⁻¹ (kinetic energy 80% Si and 12% As), 0.36 from that at 373 cm⁻¹ (77% Si and 14% Fe) and 0.28 from that at 267 cm⁻¹ (57% Fe, 28% As and 15% Si). The lowest vibration that adds 0.1 or more is at 256 cm⁻¹ (66% Fe and 26% As), and adds 0.19. The polar vibrations' mean frequency, weighted by what each adds and taken over inverse squares, is 323 cm⁻¹. That leaves out those under 172 cm⁻¹, which together add only 0.06.", "The lowest optical vibration's kinetic energy is 76% As and 22% Si, and the highest one's 80% Si and 15% As."]}, "run_times": {"this_property": ["r²SCAN DFPT Γ-point phonons, permittivity and Born charges with their ground state (9 atoms, 150 k-points, further k-points of its own for the field's response): 55 s on 16 vCPUs (AMD EPYC)."]}}